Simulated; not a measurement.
{"formula": "EuPO4", "space_group": "P2_1/c", "property": "the elastic constants, and the bulk, shear and Young's moduli", "method": {"name": "small strains, starting from the crystal as relaxed in rev-vdW-DF2", "program": "VASP 6.6.1", "run_in": "rev-vdW-DF2", "as_run": ["VASP strained the relaxed crystal, in rev-vdW-DF2."], "in_general": "The cell is strained slightly along each independent direction, its atoms are relaxed, and the elastic constants are read from the stresses, in the ground state's own method and magnetic order. The moduli are Hill's means for a dense polycrystal at 0 K. They say how a perfect crystal gives at first, and nothing of when it yields or breaks. Our DFT code, VASP or ABINIT gives the forces and stresses, and our own scripts fit the constants to them. Outside our DFT code they also relax the atoms, and they correct VASP's stress for its cutoff.", "caveats": ["The ground state's runs didn't search the filling of the open d or f shell, so a state of lower energy, perhaps with a gap, may have been missed."]}, "notes": ["VASP strained the relaxed crystal, in rev-vdW-DF2."], "values": {"bulk_modulus_in_GPa": null, "shear_modulus_in_GPa": null, "Young's_modulus_in_GPa": null}, "structure": {"cell": {"a": 6.4, "b": 6.937, "c": 8.09, "beta": 126.33}, "sites": [["Eu", "4e", 0.1812, 0.1583, 0.281], ["P", "4e", 0.3096, 0.6634, 0.196], ["O", "4e", 0.1178, 0.6637, 0.6161], ["O", "4e", 0.1894, 0.5051, 0.2508], ["O", "4e", 0.3375, 0.6044, 0.0252], ["O", "4e", 0.4086, 0.2129, 0.123]], "relaxed_in": "rev-vdW-DF2", "starting_structure": "a measured one from the Crystallography Open Database"}, "notes_on_the_results": {"notes": ["Stiffness: no result. A strained cell's calculation didn't finish."]}, "run_times": {"this_calculation": ["The learned potential PET-OMat, finite-difference Hessian to precondition DFT's relaxation, 7 runs (24 atoms): 12 to 16 s each on 4 vCPUs (AMD EPYC), summing to 99 s.", "VASP, rev-vdW-DF2 relaxation in a fixed cell for the elastic constants, 6 runs (24 atoms, 448 k-points, spin-polarised): from 60 min (3 steps) to 9.9 h (4 steps) on 32 vCPUs, summing to 24 h.", "VASP, rev-vdW-DF2 relaxation in a fixed cell for the elastic constants, unfinished (24 atoms, 448 k-points, spin-polarised): 11 h on 32 vCPUs (AMD EPYC).", "Together these used 1129 vCPU-hours."]}}